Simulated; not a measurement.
{"formula": "Na2NiCl2F2", "space_group": "C2/m", "property": "band gap", "method": {"name": "HSE06, without phonons or spin–orbit coupling", "program": "dft", "known_error": "In our tests on 44 magnetic insulators of 3d metals, HSE06 missed the measured gap, mostly an edge of absorption, by 0.7 eV on average, and was usually too wide."}, "notes": ["The least direct gap is taken within one spin.", "HSE06's band edges were sought on its k-mesh, at points where the ground state's bands lie at or near their edges, and where its own levels pointed to a narrower gap. So a place that symmetry doesn't fix is usually taken from those bands, and is only rough.", "Excitations within a partly filled d shell can absorb light far below this gap.", "Coordinates of k are in the reciprocal axes of the conventional cell.", "The remaining notes are on the crystal's structure and ground state.", "r²SCAN+U can choose the wrong magnetic order, or give one to a crystal that really has none."], "caution": "The crystal's structure or ground state is in some doubt; see the notes after the results.", "structure": {"cell": {"a": 11.841, "b": 3.578, "c": 6.426, "beta": 120.16}, "sites": [["Na", "4i", 0.2077, 0, 0.6704], ["Ni", "2a", 0, 0, 0], ["Cl", "4i", 0.4268, 0, 0.1687], ["F", "4i", 0.1711, 0, 0.292]], "relaxed_in": "r²SCAN+U (U = 2.4 eV on Ni)", "starting_structure": "a calculated one from the Alexandria database"}, "values": {"band_gap_eV": 4.67, "gap_type": "between opposite spins", "valence_top_at": "zone-boundary point k = (1, 0, 0)", "conduction_bottom_at": "near k = (0.88, 0.22, −0.47)", "least_direct_gap_eV": 5.12, "least_direct_gap_at": "near k = (1, 0.17, −0.5)", "sizes_of_the_largest_moments_within_atomic_spheres_μB": {"Ni": 1.69}}, "ground_state": {"method": "r²SCAN+U", "program": "dft", "energy_above_hull_meV_per_atom": 29, "band_gap_eV": 3.68, "magnetic_order": "ferromagnetic", "kind_of_order_is_decided_in_this_method": false}, "notes_on_the_results": {"notes": ["The valence top is in the majority spin, and the conduction bottom in the other.", "The remaining notes are on the crystal's structure and ground state.", "The magnetic order is undecided, since the lowest states are too close to rank with confidence."]}, "run_times": {"this_property": ["HSE06 single point with band energies (7 atoms, 48 k-points, bands at 7 k-points, spin-polarised): 10 s on 16 vCPUs (AMD EPYC)."]}}